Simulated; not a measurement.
{"formula": "La2O2(O2)", "space_group": "Immm", "property": "effective masses", "method": {"name": "r²SCAN without spin–orbit coupling or phonons, as the bare bands' conductivity masses, averaged over each edge's carriers at 300 K", "program": "The DFT code and BoltzTraP2 26.3.1", "known_error": "In our tests against HSE06 with spin–orbit coupling, r²SCAN's mean masses were 8% off for the electrons of 12 semiconductors and 13% off for the holes of nine, which were mostly too light."}, "notes": ["A carrier's mass is the harmonic mean over directions.", "The distance to the next band is the least at one k-point, among the states within 0.1 eV of the edge.", "Coordinates of k are in the reciprocal axes of the conventional cell.", "The remaining notes are on the crystal's structure and ground state.", "The gap in r²SCAN is typically 20 to 30% too narrow, by our tests."], "values": {"electron_mass_mₑ": 1.8, "electron_masses_by_direction_mₑ": {"along a": 1.0, "along c": 2.3, "along b": 3.4}, "electron_density_of_states_mass_mₑ": 1.9, "effective_density_of_conduction_states_at_300_K_per_cm3": 6.5e+19, "conduction_bottom_at": "zone-boundary point k = (0, 0, 1)", "distance_to_the_next_conduction_band_eV": 1.09, "hole_mass_mₑ": 1.8, "hole_masses_by_direction_mₑ": {"along b": 1.3, "along c": 2.0, "along a": 2.5}, "hole_density_of_states_mass_mₑ": 1.8, "effective_density_of_valence_states_at_300_K_per_cm3": 6.1e+19, "valence_top_at": "zone-boundary point k = (0, 0, 1)", "distance_to_the_next_valence_band_eV": 0.44}, "structure": {"cell": {"a": 3.738, "b": 4.418, "c": 12.002}, "sites": [["La", "4i", 0, 0, 0.3513], ["O", "4g", 0, 0.331, 0], ["O", "4j", 0.5, 0, 0.2301]], "relaxed_in": "r²SCAN", "starting_structure": "a calculated one from the Alexandria database"}, "ground_state": {"method": "r²SCAN", "program": "dft", "energy_above_hull_meV_per_atom": 78, "magnetic_order": "none"}, "notes_on_the_results": {"notes": ["The remaining notes are on the crystal's structure and ground state.", "The crystal lies 78 meV per atom above another structure of this formula, one built by analogy with a form of NdO₂, in space group C2/m."]}, "run_times": {"this_property": ["r²SCAN single point with band energies, 5 runs (6 atoms, 120 k-points): from 10 s (bands at 98 k-points) to 20 s (bands at 250 k-points) on 4 vCPUs (AMD EPYC), summing to 70 s.", "BoltzTraP2, band interpolation and Boltzmann transport (6 atoms, 4 bands, 578 irreducible k-points): 10 s on 4 vCPUs (AMD EPYC).", "Together these used 5.3 vCPU-minutes."]}}